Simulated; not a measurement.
{"formula": "NiFeS4", "space_group": "P2_1/c", "property": "band gap and magnetic moments under pressure", "method": {"name": "r²SCAN, from cells of slightly less and more volume with the shape and atoms relaxed, at 0 K", "program": "dft", "known_error": "In our tests of r²SCAN on nine mostly stiff crystals without moments, the gap's dE/d ln V was on average 1.0 eV from the measured one and its dE/dP 7 meV per GPa, though a soft crystal's error per GPa can be many times that, and those tests say nothing of a magnet's slopes."}, "notes": ["The remaining notes are on the crystal's structure and ground state.", "r²SCAN's large moments can open a gap in a chalcogenide or pnictide of Fe, Co or Ni that is really a metal, as FeSe is, though a real gap may also be over twice as wide.", "r²SCAN can choose the wrong magnetic order, or give one to a crystal that really has none."], "caution": "Some of these results are doubtful; see the notes after them.", "values": {"gap_slope_with_pressure_meV_per_GPa": null, "gap_slope_with_log_volume_eV": null, "least_direct_gap_slope_with_log_volume_eV": 1.62, "log_moment_slope_with_log_volume": 1.28, "hydrostatic_bulk_modulus_GPa": 116}, "structure": {"cell": {"a": 5.556, "b": 5.537, "c": 5.532, "beta": 89.83}, "sites": [["Ni", "2a", 0, 0, 0], ["Fe", "2d", 0.5, 0, 0.5], ["S", "4e", 0.1187, 0.1037, 0.6039], ["S", "4e", 0.4001, 0.6173, 0.6176]], "relaxed_in": "r²SCAN", "starting_structure": "a calculated one from the Materials Project"}, "ground_state": {"method": "r²SCAN", "program": "dft", "energy_above_hull_meV_per_atom": 14, "band_gap_eV": 0.69, "magnetic_order": "antiferromagnetic"}, "notes_on_the_results": {"notes": ["With 2% less and more volume (steps of 0.02 in ln V), and the shape and atoms relaxed, in the same magnetic order, the pressure changes by +2.45 and −2.19 GPa, which is a bulk modulus of 116 GPa. Each 1% of volume changes a by 0.35%, b by 0.33% and c by 0.32%, and the angles too.", "The r²SCAN gap changes by −47 meV when squeezed and by +21 meV when stretched. Those make no single slope, as the bottom of the conduction bands moves to another k-point when squeezed. The squeezed side alone gives a dE/d ln V of 2.37 eV and the stretched side 1.04, and neither counts as a result.", "The least direct gap changes by −32 meV when squeezed and by +33 meV when stretched, so its dE/d ln V is 1.62 eV and its dE/dP is −14.0 meV per GPa.", "The integral of the spin density's size, which is 0.34 μB per atom, changes by −2.40% when squeezed and by +2.72% when stretched, so d ln m/d ln V is 1.28."]}, "run_times": {"this_property": ["r²SCAN relaxation in a fixed cell, 7 runs (12 atoms, 250 k-points, spin-polarised): from 25 s (1 step) to 49 s (4 steps) on 16 vCPUs (AMD EPYC), summing to 4.4 min.", "r²SCAN single point with band energies, 3 runs (12 atoms, 250 k-points, bands at 89 k-points, spin-polarised): 23 to 25 s each on 16 vCPUs (AMD EPYC), summing to 72 s.", "Together these used 89 vCPU-minutes."]}}